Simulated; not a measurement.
{"reaction": "Ti(MeCp)I3 → Ti(MeCp)I2 + I", "what": "Loss of I from triiodo(methylcyclopentadienyl)titanium as a radical, in the gas", "ligands": {"MeCp": "methylcyclopentadienyl"}, "about": "Each species is calculated as one uncharged molecule in vacuum, in its lowest form found, whatever its form in a real solid, liquid or vapour. Molecules are chosen to fill series, and some have never been made.", "series": ["Loss of I from M(MeCp)I3 as a radical, in the gas", "Loss of X from Ti(MeCp)X3 as a radical, in the gas", "Loss of I from TiI3Z as a radical, in the gas"], "method": {"program": "The DFT code, in Gaussian basis sets, with all electrons and scalar relativity (X2C).", "structures": "Shapes, conformers and spins were searched with the learned potential OrbMol-v2. The lowest few of each spin were then relaxed in PBE0-D3(BJ), which also gave the harmonic vibrations. That used x2c-TZVPPall on C and H, and the energies' basis on other atoms.", "energies": "Single points on those structures, each with a search for lower electronic states, in x2c-TZVPPall (quadruple zeta from K on) with added diffuse functions, and with no counterpoise correction. Open shells are unrestricted, and so is a singlet where that lowers it. Each species has the spin that is lowest in ωB97M-V, which is the main method. ωB97M(2) is a double hybrid. Its second-order term can fail badly for a partly filled d shell, above all in the first row.", "CCSD(T)": "On restricted Hartree–Fock orbitals, in x2c-TZVPPall, plus MP2's change on going to x2c-QZVPPall with added diffuse functions. Hf to Hg instead have cc-pwCVTZ-PP and cc-pwCVQZ-PP, with core potentials. The valence is correlated, with any shells just under it, and the rest is frozen. It isn't extrapolated to a complete basis.", "thermal_terms": "An ideal gas at 1 bar, of rigid rotors with PBE0-D3(BJ)'s unscaled harmonic vibrations. The entropy of modes under about 100 cm⁻¹ is damped by Grimme's formula. Only one conformer counts, so entropies and free energies of floppy molecules are rough. All the methods share these terms, and the spin–orbit shift.", "charges_and_bond_orders": "Intrinsic charges and spin populations come from the DFT code's own form of intrinsic atomic orbitals, and bond orders are Wiberg–Mayer indices in similar orbitals.", "spin_orbit_coupling": "Its shift is that of self-consistent two-component PBE0, in a triple-zeta basis with spin–orbit core potentials on heavy atoms. A light degenerate radical has its first-order lowering instead, and a free F, Cl or Br atom has its hydride's shift plus that lowering (an atom's from the DFT code's built-in PBE atom)."}, "check_against_measurements": "On 30 measured transition metals' bond enthalpies (nearly all to F, Cl or methyl, and none of them to Zr or Hf), ωB97M-V is off by a mean of 18 kJ/mol (4.8%), and passes the marks that were set beforehand. Its changes between like molecules are 23% off, and 47 of the 49 clear ones have the right sign. The other methods' mean errors are PBE0-D3(BJ) 3.7%, r²SCAN-D4 6.2%, ωB97M(2) 5.3%, CCSD(T) 3.8% on 25. CCSD(T)'s leaves out 1 case with a free Cu atom or opposed spins, withheld by a rule made after this check showed that such values can be far off.", "check_of_the_search": "Of 139 random reactions that were searched again, with 2.5 times the effort and other random starts, 0 of 263 species and 2 of 32 saddles came out over 4 kJ/mol lower. The largest fall in a barrier was 41 kJ/mol (13%). The reaction enthalpies moved by a mean of 0.1 kJ/mol (0.04%). That leaves out 1 whose repeat hadn't ended.", "doubts": ["Some of these results are doubtful; see the notes after them."], "products_less_reactants": {"enthalpy_at_298_K_kJ_per_mol": {"ωB97M-V": 177.9, "PBE0-D3(BJ)": 212.1, "r²SCAN-D4": 232.2, "ωB97M(2)": 241.5, "CCSD(T)": 232.1}, "agreement": "The 5 values agree on its sign. They span 64 kJ/mol, or 36% of ωB97M-V's.", "its_parts_kJ_per_mol": {"ωB97M-V electronic energy": 210.7, "spin–orbit shift": -29.8, "PBE0-D3(BJ) zero-point energy": -4.2, "heating to 298 K": 1.3}, "PBE0-D3(BJ)_entropy_at_298_K_J_per_mol_K": 153, "ωB97M-V_Gibbs_energy_at_1_bar_kJ_per_mol": {"298 K": 132, "500 K": 101, "700 K": 69}, "D3(BJ)_dispersion's_part_of_PBE0's_value_kJ_per_mol": 21.5}, "the_broken_bond_in_PBE0-D3(BJ)": {"ligand": "I", "distances_Å": {"Ti–I": 2.597}, "bond_order": 1.02, "relaxed_force_constant_N_per_m": 138, "ligand's_intrinsic_charge_e": -0.29, "ligand's_Bader_charge_e": -0.49, "electronic_energy_to_part_the_unrelaxed_fragments_kJ_per_mol": 280, "their_relaxation_afterwards_kJ_per_mol": {"the rest": -36, "the ligand": 0}}, "ceilings_on_the_rate": {"method": "A rough ceiling, as no path was searched: the equilibrium constant, times the rate at which the two products would rejoin if every collision of hard spheres 5 Å across did so, and at most kT/h. A barrier to rejoining, a change of spin or the need to line up makes the real rate lower, perhaps by powers of ten. It's the forward rate alone, in the high-pressure limit, so a small molecule at a reactor's pressure can be far slower, and a surface far faster. The rates aren't checked against measurements, and an error of 10 kJ/mol changes one 8-fold at 300 °C. The methods share their entropies, whose error can be tenfold too, and isn't in the spread.", "200 °C": {"log10_of_the_rate_per_s": {"ωB97M-V": -2.0, "PBE0-D3(BJ)": -5.7, "r²SCAN-D4": -8.0, "ωB97M(2)": -9.0, "CCSD(T)": -8.0}, "spread_across_methods_in_powers_of_ten": 7.0, "in_ωB97M-V": {"set_by": "the products' parting", "ΔH_kJ_per_mol": 178, "log10_of_the_prefactor_of_exp(−ΔH/RT)_per_s": 17.6}}, "300 °C": {"log10_of_the_rate_per_s": {"ωB97M-V": 1.4, "PBE0-D3(BJ)": -1.7, "r²SCAN-D4": -3.5, "ωB97M(2)": -4.4, "CCSD(T)": -3.5}, "spread_across_methods_in_powers_of_ten": 5.8, "in_ωB97M-V": {"set_by": "the products' parting", "ΔH_kJ_per_mol": 177, "log10_of_the_prefactor_of_exp(−ΔH/RT)_per_s": 17.6}}, "400 °C": {"log10_of_the_rate_per_s": {"ωB97M-V": 3.8, "PBE0-D3(BJ)": 1.2, "r²SCAN-D4": -0.4, "ωB97M(2)": -1.1, "CCSD(T)": -0.4}, "spread_across_methods_in_powers_of_ten": 4.9, "in_ωB97M-V": {"set_by": "the products' parting", "ΔH_kJ_per_mol": 177, "log10_of_the_prefactor_of_exp(−ΔH/RT)_per_s": 17.6}}}, "species": [{"species": "Ti(MeCp)I3", "name": "triiodo(methylcyclopentadienyl)titanium", "formula": "C6H7I3Ti", "spin": "singlet", "starts_relaxed": {"by the learned potential": 24, "by DFT, until clearly higher": 2}, "in_PBE0-D3(BJ)": {"bonds_to_the_centre": [{"ligand": "MeCp", "count": 1, "binds": "by 5 of its 5 possible donor atoms", "distances_Å": {"Ti–C": [2.324, 2.324, 2.34, 2.341, 2.352]}, "sum_of_those_bonds'_orders": 1.4, "ligand's_intrinsic_charge_e": -0.11}, {"ligand": "I", "count": 3, "distances_Å": {"Ti–I": 2.589}, "bond_order": 1.04, "relaxed_force_constant_N_per_m": 142, "ligand's_intrinsic_charge_e": -0.28}], "angles_degrees": {"I–Ti–I": [102, 103, 104], "I–Ti–MeCp": [115]}, "centre's_charge_e": {"intrinsic": 0.97, "Bader": 1.74}, "dipole_moment_D": 4.58, "highest_filled_level_eV": -6.99, "orbital_gap_eV": 3.92, "zero_point_energy_kJ_per_mol": 303.5, "entropy_at_298_K_J_per_mol_K": 491, "strongest_harmonic_infrared_bands_[cm⁻¹,km/mol]": [[252, 38], [289, 48], [368, 18], [436, 29], [851, 88]], "atoms_Å": "Ti 0.000 0.000 0.000; C -0.271 2.325 -0.046; C 0.526 1.976 -1.163; C 0.172 2.161 -2.596; C 1.731 1.432 -0.657; C 1.669 1.433 0.750; C 0.426 1.987 1.129; H -1.260 2.750 -0.095; H 0.508 3.143 -2.940; H 0.647 1.404 -3.219; H -0.906 2.102 -2.745; H 2.544 1.054 -1.254; H 2.417 1.040 1.420; H 0.061 2.090 2.138; I 0.118 -1.275 2.250; I -2.522 -0.080 -0.615; I 1.042 -1.669 -1.694"}}, {"species": "Ti(MeCp)I2", "name": "diiodo(methylcyclopentadienyl)titanium", "formula": "C6H7I2Ti", "spin": "doublet", "⟨S²⟩_in_ωB97M-V": 0.755, "starts_relaxed": {"by the learned potential": 24, "by DFT, until clearly higher": 1}, "in_PBE0-D3(BJ)": {"bonds_to_the_centre": [{"ligand": "MeCp", "count": 1, "binds": "by 5 of its 5 possible donor atoms", "distances_Å": {"Ti–C": [2.297, 2.3, 2.321, 2.337, 2.369]}, "sum_of_those_bonds'_orders": 1.33, "ligand's_intrinsic_charge_e": -0.24}, {"ligand": "I", "count": 2, "distances_Å": {"Ti–I": 2.608}, "bond_order": 0.93, "relaxed_force_constant_N_per_m": 139, "ligand's_intrinsic_charge_e": -0.4}], "angles_degrees": {"I–Ti–I": [114], "I–Ti–MeCp": [121, 125]}, "centre's_charge_e": {"intrinsic": 1.04, "Bader": 1.6}, "centre's_intrinsic_spin_population": 1.09, "dipole_moment_D": 4.22, "highest_filled_level_eV": -6.63, "orbital_gap_eV": 4.0, "zero_point_energy_kJ_per_mol": 299.3, "entropy_at_298_K_J_per_mol_K": 463, "strongest_harmonic_infrared_bands_[cm⁻¹,km/mol]": [[276, 36], [344, 15], [428, 42], [830, 86], [3052, 16]], "atoms_Å": "Ti 0.000 0.000 0.000; C -1.004 -1.549 -1.407; C -1.994 -1.193 -0.462; C -2.657 -2.104 0.511; C -2.244 0.189 -0.624; C -1.430 0.682 -1.667; C -0.668 -0.400 -2.161; H -0.574 -2.533 -1.524; H -3.551 -2.545 0.061; H -1.999 -2.921 0.807; H -2.960 -1.568 1.410; H -2.918 0.773 -0.016; H -1.391 1.702 -2.017; H 0.072 -0.352 -2.944; I -0.479 0.475 2.520; I 2.518 0.146 -0.637"}}, {"species": "I", "name": "iodine atom", "formula": "I", "smiles": "[I]", "spin": "doublet", "⟨S²⟩_in_ωB97M-V": 0.753}], "notes_on_the_results": {"doubts": ["ωB97M-V's reaction energy is 54 kJ/mol below CCSD(T)'s 265 (both electronic), so the main value is unsure."]}, "run_times": ["search over shapes, conformers and spins, with the learned potential OrbMol-v2, 2 runs (16 to 17 atoms): 78 to 92 s each on 4 vCPUs (AMD EPYC).", "PBE0-D3(BJ) relaxations and vibrations, in the DFT code (17 atoms): 698 s on 16 vCPUs (AMD EPYC).", "single points in four functionals, with PBE0's charges and bond orders, in the DFT code (17 atoms): 197 s on 16 vCPUs (AMD EPYC).", "PBE0-D3(BJ) relaxations and vibrations, in the DFT code (16 atoms): 2,067 s on 8 vCPUs (AMD EPYC).", "single points in four functionals, with PBE0's charges and bond orders, in the DFT code (16 atoms): 635 s on 8 vCPUs (AMD EPYC).", "PBE0-D3(BJ) relaxations and vibrations, in the DFT code (1 atoms): 6 s on 4 vCPUs (AMD EPYC).", "single points in four functionals, with PBE0's charges and bond orders, in the DFT code (1 atoms): 7 s on 4 vCPUs (AMD EPYC).", "PBE0 single points without and with spin–orbit coupling, in the DFT code, 2 runs (16 to 17 atoms): 53 to 300 s each on 8 vCPUs (AMD EPYC).", "CCSD(T) in a triple-zeta basis, and MP2 in a quadruple-zeta one, in the DFT code, 2 runs (16 to 17 atoms): 37 to 142 s each on one H200.", "PBE0 single points without and with spin–orbit coupling, in the DFT code (1 atoms): 4 s on 4 vCPUs (AMD EPYC).", "CCSD(T) in a triple-zeta basis, and MP2 in a quadruple-zeta one, in the DFT code (1 atoms): 5 s on 4 vCPUs (AMD EPYC).", "PBE0-D3(BJ) single points of the two unrelaxed fragments, in the DFT code (16 atoms): 63 s on 8 vCPUs (AMD EPYC)."]}